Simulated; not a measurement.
{"formula": "YSc5Ru4", "space_group": "P4/mmm", "property": "relaxed structure and formation energy", "method": {"name": "r²SCAN", "program": "dft", "known_error": "On alloys and other crystals with few anions or none in our tests, it missed measured formation enthalpies by 0.05 eV per atom and volumes by 1.5% on average. Its competing phases and elements may have used any of our builds. Put on one zero, their energies agreed within 0.13 meV per atom in nine of ten, but about one magnetic run in fifty ended in another state."}, "notes": ["A learned potential took the relaxation's first steps, and DFT finished it. No distortion of lower symmetry was looked for, except any that an order of spins or orbitals brings, so the crystal may be unstable against one.", "The hull is built from a list of measured and predicted phases of these elements, in the same method. Most of those were relaxed by a learned potential and then loosely by DFT, which in a few left the potential's cell as it was.", "In our tests the cohesive energies of 22 transition metals missed by 0.4 eV per atom on average, and a compound carries its elements' errors in proportion.", "The states at the Fermi level are averaged over about 0.1 eV.", "A label such as Sc1 counts that element's sites, in the structure's order.", "The formation energy is relative to hcp Y (ferromagnetic in r²SCAN, unlike the real metal; the moments lower that metal by about 40 meV per Y atom), hcp Sc (ferromagnetic in r²SCAN, unlike the real metal; the moments lower that metal by about 40 meV per Sc atom) and hcp Ru.", "Our list of phases has no other structure of this formula, so none was compared."], "values": {"formation_energy_eV_per_atom": -0.48, "energy_above_hull_meV_per_atom": 51, "cohesive_energy_eV_per_atom": 5.42, "band_gap_eV": 0.0, "states_at_fermi_level_per_eV_per_atom": 0.7, "unenhanced_sommerfeld_coefficient_mJ_per_K2_per_mol_of_atoms": 1.64, "density_g_per_cm3": 6.35, "volume_Å3_per_atom": 18.79, "magnetic_order": "none", "dimensions_of_bonding": 3, "is_polar": false, "nearest_neighbours_Å": {"Sc–Ru": 2.69, "Y–Y": 3.23}, "neighbours": {"Y": "4 Y at 3.23 Å and 8 Sc at 3.60 Å [cuboctahedron]", "Sc1": "8 Ru at 2.79 Å and 6 Sc (2 at 3.15 and 4 at 3.23 Å)", "Sc2": "4 Ru at 2.69 Å, 5 Sc (1 at 3.10 and 4 at 3.23 Å) and 4 Y at 3.60 Å", "Sc3": "8 Ru (4 at 2.76 and 4 at 2.83 Å) and 6 Sc (1 at 3.10, 1 at 3.15 and 4 at 3.23 Å)", "Ru1": "8 Sc (4 at 2.69 and 4 at 2.83 Å) and 5 Ru (1 at 3.22 and 4 at 3.23 Å)", "Ru2": "8 Sc (4 at 2.76 and 4 at 2.79 Å) and 6 Ru (1 at 3.20, 1 at 3.22 and 4 at 3.23 Å)"}, "lowest_mixture_of_other_formulas": [{"formula": "Sc3Ru2", "space_group": "I4/mmm", "share_of_atoms": 0.5, "formation_energy_eV_per_atom": -0.564, "structure_is_by_analogy": true}, {"formula": "Sc5Ru4", "space_group": "I4/mmm", "share_of_atoms": 0.36, "formation_energy_eV_per_atom": -0.565, "structure_is_from": "our own calculations"}, {"formula": "Y5Ru2", "space_group": "C2/c", "share_of_atoms": 0.14, "formation_energy_eV_per_atom": -0.323, "structure_is_from": "the Materials Project"}], "energy_above_that_mixture_meV_per_atom": 51}, "structure": {"cell": {"a": 3.227, "c": 18.047}, "sites": [["Y", "1a", 0, 0, 0], ["Sc", "1d", 0.5, 0.5, 0.5], ["Sc", "2h", 0.5, 0.5, 0.154], ["Sc", "2h", 0.5, 0.5, 0.3257], ["Ru", "2g", 0, 0, 0.2328], ["Ru", "2g", 0, 0, 0.4115]], "relaxed_in": "r²SCAN", "before_relaxation": {"source": "a calculated one from the Alexandria database", "space_group": "P4/mmm", "cell": {"a": 3.243, "c": 18.001}, "sites": [["Y", "1a", 0, 0, 0], ["Sc", "1d", 0.5, 0.5, 0.5], ["Sc", "2h", 0.5, 0.5, 0.1504], ["Sc", "2h", 0.5, 0.5, 0.3248], ["Ru", "2g", 0, 0, 0.2292], ["Ru", "2g", 0, 0, 0.4107]]}}, "notes_on_the_results": {"notes": ["No lower state came from starting with parallel or opposed spins."]}, "run_times": {"relaxation_and_ground_state": ["The learned potential PET-MAD, first guess at the structure, which DFT may not use (10 atoms): 10 s on 4 vCPUs (AMD EPYC).", "r²SCAN single point, 9 runs: from 7 s (10 atoms, 256 k-points, light settings) to 24 s (20 atoms, 81 k-points, spin-polarised, light settings) on 4 vCPUs (AMD EPYC), summing to 2.0 min.", "r²SCAN single point, 3 runs (20 atoms, spin-polarised, light settings): from 14 s to 16 s (both of those: 98 k-points) on 16 vCPUs (AMD EPYC), summing to 44 s.", "r²SCAN relaxation (10 atoms, 256 k-points, 4 steps): 11 s on 16 vCPUs (AMD EPYC).", "r²SCAN single point with band energies (10 atoms, 288 k-points, bands at 145 k-points): 10 s on 16 vCPUs (AMD EPYC).", "Together these used 26 vCPU-minutes."]}}